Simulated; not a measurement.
{"formula": "K3CuZn2F9", "space_group": "C2/m", "property": "orbital make-up of the electronic states", "method": {"name": "r²SCAN+U (U = 3 eV on Cu), with Löwdin's projections of the states", "program": "our DFT code", "known_error": "In our tests on eleven compounds of Cr to Ni, VASP's U, which acts on other orbitals than our DFT code's, gave the d states 1 to 9 points more of the valence edge, in one made the lowest empty state another band's, and moved the d states' centre up by up to 0.4 eV and the anion's p down by up to 0.6 in the five where those were compared, while another choice of orbitals often changes a share by 10 to 60% of itself."}, "notes": ["Our DFT code projects the states on free atoms' orbitals, made orthogonal by Löwdin's method, and our own script averages over energy, so counts and shares are approximate.", "A shell's centre is the mean energy of the middle 80% of its filled states, over all its element's atoms, and its marks are the means around their 10% and 90% points. Its count includes its share of the bonds, so a formally empty shell has one too.", "What a shell has below the lowest energy that is counted, as in the 2s bands of N, O and F, is left out, so its count can be short.", "In our tests against measurement (in arXiv:1505.05245 and arXiv:2007.11150), r²SCAN put the d states of Zn and Cd 1.6 to 3.2 eV too high.", "Energies are from the valence-band top, and states are counted down to −12 eV, or −17 for K 3p and Zn 3d. A shell may have gaps between its marks, so its centre is a mean and needn't be a level. Weight in a distant band can pull a mark far out, and the centre too.", "The U lowers the filled states of the shell that it acts on and raises the empty ones, so these figures depend on its size.", "The shares of the highest filled and the lowest empty state are means over any states that are degenerate with them. Those within 0.3 eV can differ, since a flatter band nearby can outweigh that state.", "The rest of the states lies in shells that aren't named, such as most elements' outer s, or in no orbital, as between the atoms. Most metals' empty p shells aren't projected on, so their neighbours' counts and shares take in part of that weight.", "The remaining notes are on the crystal's structure and ground state.", "In our tests on five chlorides and bromides, the gap in r²SCAN with a U was up to 1.5 eV too narrow. We have tested no fluoride, whose gap may be several eV too narrow.", "r²SCAN+U can choose the wrong magnetic order, or give one to a crystal that really has none.", "With a U, an order of the d orbitals can distort a crystal far more than it really does."], "caution": "The crystal's structure or ground state is in some doubt; see the notes after the results.", "values": {"filled_shells": {"K 3p": {"electrons_per_atom": 6.0, "centre_eV": -11.17, "lower_mark_eV": -11.3, "upper_mark_eV": -11.1}, "Cu 3d": {"electrons_per_atom": 9.1, "centre_eV": -3.35, "lower_mark_eV": -5.5, "upper_mark_eV": -1.2}, "Zn 3d": {"electrons_per_atom": 10.0, "centre_eV": -3.74, "lower_mark_eV": -5.4, "upper_mark_eV": -1.8}, "F 2p": {"electrons_per_atom": 5.8, "centre_eV": -3.15, "lower_mark_eV": -5.4, "upper_mark_eV": -1.8}}, "shares_within_0.3_eV_of_the_valence_band_top_percent": {"F 2p": 48, "Cu 3d": 36, "Zn 3d": 14, "the rest": 1}, "shares_within_0.3_eV_of_the_conduction_band_bottom_percent": {"Cu 3d": 79, "F 2p": 16, "Zn 3d": 1, "the rest": 4}, "shares_of_the_highest_filled_state_percent": {"F 2p": 51, "Cu 3d": 32, "Zn 3d": 16, "the rest": 1}, "shares_of_the_lowest_empty_state_percent": {"Cu 3d": 79, "F 2p": 14, "Zn 3d": 1, "the rest": 6}}, "structure": {"cell": {"a": 9.839, "b": 5.754, "c": 7.002, "beta": 91.27}, "sites": [["K", "2a", 0, 0, 0], ["K", "4i", 0.3361, 0, 0.3338], ["Cu", "2c", 0, 0, 0.5], ["Zn", "4i", 0.3312, 0, 0.8332], ["F", "2b", 0, 0.5, 0], ["F", "4e", 0.25, 0.25, 0], ["F", "4i", 0.1539, 0, 0.6689], ["F", "8j", 0.0914, 0.254, 0.3346]], "relaxed_in": "r²SCAN+U (U = 3 eV on Cu)", "starting_structure": "a calculated one from the Alexandria database"}, "ground_state": {"method": "r²SCAN+U", "program": "our DFT code", "energy_above_hull_meV_per_atom": 7, "magnetic_order": "antiferromagnetic"}, "notes_on_the_results": {"notes": ["The highest energy at which K 3p holds most of the states is −11.04 eV, and the next band begins 4.10 eV above that.", "The remaining notes are on the crystal's structure and ground state.", "The crystal's relaxation began in space group P-3m1 with 15 atoms in the primitive cell, and didn't keep that symmetry.", "The electrons with a U may settle in several states, and this is the lowest that a search found in this cell."]}, "run_times": {"this_property": ["Our DFT code, r²SCAN+U single point with density of states (30 atoms, 60 k-points, 480-point k-mesh for the density of states, spin-polarised): 6.8 min on 16 vCPUs (Intel Xeon)."]}}